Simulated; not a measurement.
{"formula": "SrV4O9", "space_group": "P4/n", "property": "vacancy", "of": {"defect": "Sr vacancy", "charge": 0}, "method": {"name": "r²SCAN+U (U = 1 eV on V) supercell, relaxed in a fixed cell", "program": "dft"}, "notes": ["It is in an antiferromagnetic supercell of 112 atoms that repeats every 11.8 Å.", "In the compound the chemical potential of Sr is at most its element's, and wherever it is lower, the vacancy costs less by as much.", "Only the neutral defect was calculated, though in a crystal with a gap a charged one may cost less.", "The remaining notes are on the crystal's structure and ground state.", "r²SCAN+U can choose the wrong magnetic order, or give one to a crystal that really has none.", "A U can give moments to a compound with one d electron that really has none, as it does the metal SrVO₃, and VO₂, whose ions really pair."], "caution": "The crystal's structure or ground state is in some doubt; see the notes after the results.", "values": {"formation_energy_with_its_atom_put_in_its_element_eV": 7.88, "element_as": "fcc Sr (space group Fm-3m, ferromagnetic in r²SCAN, unlike the real metal; the moments lower that metal by about 8 meV per Sr atom)", "change_of_net_moment_muB": 2.0}, "structure": {"origin_choice": 2, "cell": {"a": 8.352, "c": 5.331}, "sites": [["Sr", "2c", 0.25, 0.25, 0.3546], ["V", "8g", 0.0373, 0.6589, 0.1205], ["O", "2a", 0.25, 0.75, 0], ["O", "8g", 0.0065, 0.6739, 0.4171], ["O", "8g", 0.0421, 0.1426, 0.0314]], "relaxed_in": "r²SCAN+U (U = 1 eV on V)", "starting_structure": "a measured one from the Crystallography Open Database"}, "ground_state": {"method": "r²SCAN+U", "program": "dft", "energy_above_hull_meV_per_atom": 17, "magnetic_order": "antiferromagnetic", "kind_of_order_is_decided_in_this_method": false}, "notes_on_the_results": {"notes": ["Relaxing moves the nearest atoms: 8 O by 0.11 Å outwards on average.", "The crystal's gap in r²SCAN+U is 2.34 eV, and the vacancy leaves 4.0 empty states in it, about 1.0 eV above the valence band (from 0.8 to 1.2 eV in this cell), and 3.0 empty states in it, about 2.0 eV above the valence band. Further empty levels lie down to about 0.2 eV under the conduction band, and its filled levels lie up to about 0.2 eV above the valence band.", "If Sr's charge in the crystal is +2, as was assumed, its vacancy leaves two holes. A U can hold them on single atoms, so relaxations were started with them on chosen atoms, and with none chosen. In the lowest, they go mainly to 1 V at 3.6 Å and 1 V at 3.8 Å from the empty site. The moment within those atoms' spheres is 0.1 μB, against 0.7 in the crystal. Of the three starts, one ended in that state. The start on 1 V at 3.6 Å and 1 V at 5.6 Å ended with them on 2 V at 3.6 Å, 0.07 eV higher. The start with none chosen ended with them on 2 V at 3.6 Å, 0.07 eV higher. No start put a lone hole on a single anion. Other placements may be lower.", "A learned potential (PET-OMat) gave DFT its first guess, and found no other low minimum by pushing the atoms around this vacancy. Two further starting structures for DFT had a new bond between two of the vacancy's anions. Those gave no clearly lower form.", "The remaining notes are on the crystal's structure and ground state.", "The magnetic order is undecided, since the lowest states are too close to rank with confidence."]}, "run_times": {"this_property": ["The learned potential PET-OMat, relaxations of a supercell with a vacancy (111 atoms, 1 defect position): 2.6 min on 16 vCPUs (AMD EPYC).", "r²SCAN+U relaxation in a fixed cell, 11 runs (9 k-points, spin-polarised): from 4.0 min (112 atoms, 6 steps) to 25 min (111 atoms, 16 steps) on 16 vCPUs (AMD EPYC), summing to 2.7 h.", "r²SCAN+U single point, 2 runs (28 atoms, spin-polarised): 33 s (36 k-points) and 63 s (64 k-points) on 4 vCPUs (Intel Xeon).", "r²SCAN+U single point, 2 runs (111 atoms, 16 k-points, spin-polarised): 3.6 to 4.1 min each on 16 vCPUs (AMD EPYC).", "Together these used 46 vCPU-hours.", "Its runs, timed or not, include those on the perfect crystal, but not any shared ones behind its element's energy."]}}